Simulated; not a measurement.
{"formula": "LiLuF4", "space_group": "I4_1/a", "property": "relaxed structure and ground state", "method": {"name": "HSEsol", "program": "dft", "in_general": "The crystal is relaxed with density functional theory in a plane-wave PAW code, using HSEsol, a hybrid of PBEsol with a quarter of exact exchange at short range, with spin. DFT starts from a learned potential's guess (PET-MAD or PET-OMat) where that lies near the starting structure, and from the starting structure too where the guess goes far. A few collinear magnetic orders are tried wherever a moment survives, and the relaxation keeps the starting symmetry unless such an order lowers it. All this is at 0 K, for perfectly ordered crystals, without zero-point energy, spin–orbit coupling, a Hubbard U or long-range dispersion forces. Here r²SCAN relaxes each crystal first and searches its magnetic orders. HSEsol then relaxes it again on a coarser k-mesh, and its energy is corrected to the usual mesh by the change that r²SCAN shows between the two. In HSE06, where we tested it, that leaves an error of about 2 meV per atom in an insulator, and up to 20 in a metal. Where both functionals give a crystal no moments and a gap of over 0.15 eV, and r²SCAN shows that the coarser mesh displaces its structure, that is corrected in the same way.", "caveats": ["HSEsol keeps HSE06's screening length, which HSE06's authors chose partly by its agreement with 13 solids' measured band gaps, and this crystal may have been among them."]}, "structure": {"origin_choice": 2, "cell": {"a": 5.09, "c": 10.448}, "sites": [["Li", "4a", 0, 0.25, 0.125], ["Lu", "4b", 0, 0.25, 0.625], ["F", "16f", 0.1667, 0.0338, 0.7941]], "relaxed_in": "HSEsol", "starting_structure": "a guess, made by putting other elements into another crystal's structure, and relaxing or resizing it with learned potentials", "before_relaxation": {"space_group": "I4_1/a", "origin_choice": 2, "cell": {"a": 5.132, "c": 10.507}, "sites": [["Li", "4a", 0, 0.25, 0.125], ["Lu", "4b", 0, 0.25, 0.625], ["F", "16f", 0.1673, 0.0328, 0.7937]]}}, "values": {"volume_Å3_per_atom": 11.28, "density_g_per_cm3": 6.33, "formation_energy_eV_per_atom": -3.915, "band_gap_eV": 10.01, "least_direct_gap_eV": 10.06, "magnetic_order": "none"}, "notes_on_the_results": {"notes": ["Relaxed LiLuF₄: space group I4_1/a, 12 atoms in the primitive cell, 11.28 Å³ per atom, 6.33 g/cm³", "Neighbours: Li has 4 F at 1.88 Å [LiF₄ tetrahedron, angles 102 to 126°]. Lu has 8 F (4 at 2.19 and 4 at 2.25 Å) [LuF₈ triangular dodecahedron]. F has 1 Li at 1.88 Å and 2 Lu at 2.19 and 2.25 Å. The shortest Li–Lu distance is 3.60 Å, Li–Li 3.65 Å and Lu–Lu 3.65 Å.", "Formation energy: −3.915 eV per atom, from bcc Li (space group Im-3m), hcp Lu (space group P6_3/mmc, ferromagnetic in the lowest state that our search found in HSEsol, unlike the real metal) and F₂ molecules.", "Magnetism: no moments.", "r²SCAN had relaxed the crystal to 11.43 Å³ per atom.", "Band gap (HSEsol): 10.01 eV, indirect, from a point near k = (0.25, 0.25, 1) to Γ. The least direct gap is 10.06 eV, at Γ. On this structure r²SCAN's gap is 8.03 eV, from a point near k = (0.52, 0.19, 0) to Γ, and its least direct gap is 8.06 eV. Here k is in the reciprocal axes of the conventional cell. r²SCAN puts Lu's filled 4f levels above fluorine's 2p band, which can narrow its own gap."]}, "run_times": {"this_calculation": ["The learned potential PET-MAD, first guess at the structure, which DFT may not use (12 atoms): 15 s on 4 vCPUs (Intel Xeon).", "r²SCAN single point, 4 runs (12 atoms): from 5 s (3×3×3 k-mesh) to 24 s (300 k-points) on 4 vCPUs, summing to 59 s.", "r²SCAN relaxation (12 atoms, 75 k-points, 4 steps): 19 s on 4 vCPUs (Intel Xeon).", "HSEsol relaxation (12 atoms, 3×3×3 k-mesh, 4 steps): 66 s on 16 vCPUs (Intel Xeon).", "r²SCAN single point with band energies, 2 runs (12 atoms, 75 k-points): 8 s (bands at 13 k-points) and 23 s (bands at 81 k-points) on 4 vCPUs.", "HSEsol single point with band energies (12 atoms, 4×4×4 k-mesh, bands at 1 k-point): 14 s on 16 vCPUs (AMD EPYC).", "Together these used 30 vCPU-minutes."]}}